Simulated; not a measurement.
{"formula": "KGeH", "space_group": "P2_1/m", "property": "spin–orbit splittings at the band edges", "method": {"name": "r²SCAN with spin–orbit coupling", "program": "dft", "known_error": "In our tests on 11 semiconductors with no atom heavier than tellurium, r²SCAN's split-off energies were typically 5% under the measured ones (in Carrier and Wei, arXiv:cond-mat/0403409), while its gaps are usually too narrow, and its spin splittings have had only one test against measurement (Sakano et al., arXiv:1205.3005)."}, "notes": ["The bands, and so the gap, were made self-consistent with spin–orbit coupling, with no atom moved.", "The crystal has an inversion, which with time reversal keeps every level twofold, so no band's spins are split.", "Coordinates of k are in the reciprocal axes of the conventional cell."], "caution": "The crystal's structure or ground state is in some doubt; see the notes after the results.", "structure": {"cell": {"a": 5.104, "b": 4.115, "c": 6.782, "beta": 110.92}, "sites": [["K", "2e", 0.1683, 0.25, 0.2984], ["Ge", "2e", 0.4209, 0.25, 0.8744], ["H", "2e", 0.1157, 0.25, 0.8923]], "relaxed_in": "r²SCAN+rVV10", "starting_structure": "a guess, made by putting other elements into another crystal's structure, and relaxing or resizing it with learned potentials"}, "values": {"r²SCAN_gap_without_the_coupling_eV": 0.86, "r²SCAN_gap_with_the_coupling_eV": 0.85, "valence_top_at": "near k = (0.28, 0, 0.32)", "conduction_bottom_at": "near k = (0.17, 0, 0.37)", "valence_spin_splitting_meV": 0, "valence_spin_splitting_coefficient_α_eV_Å": 0, "conduction_spin_splitting_meV": 0, "conduction_spin_splitting_coefficient_α_eV_Å": 0}, "ground_state": {"method": "r²SCAN+rVV10", "program": "dft", "energy_above_hull_meV_per_atom": 0, "magnetic_order": "none"}, "notes_on_the_results": {"notes": ["Without the coupling, neither edge is a threefold level that lies clear of the other bands, so no split-off energy is given.", "The remaining notes are on the crystal's structure and ground state.", "At its size, the gap in r²SCAN+rVV10 is typically 20 to 40% too narrow, by our tests, and can be under half the real one."]}, "run_times": {"this_property": ["r²SCAN single point, 2 runs (6 atoms): 5 s (72 k-points) and 12 s (288 k-points) on 4 vCPUs (AMD EPYC).", "r²SCAN single point with band energies (6 atoms, 160 k-points, bands at 273 k-points): 7 s on 16 vCPUs (AMD EPYC).", "r²SCAN single point with band energies, 3 runs (6 atoms, 160 k-points): from 5 s (bands at 35 k-points) to 8 s (bands at 32 k-points) on 4 vCPUs (AMD EPYC), summing to 19 s.", "r²SCAN+SOC single point with band energies (6 atoms, 120 k-points, with a search for the band edges over many further k-points): 7 s on 16 vCPUs (AMD EPYC).", "Together these used 6.1 vCPU-minutes."]}}